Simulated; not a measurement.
{"formula": "HfNbSnC", "space_group": "P-3m1", "property": "relaxed structure and formation energy", "method": {"name": "r²SCAN", "program": "dft", "known_error": "On alloys and other crystals with few anions or none in our tests, it missed measured formation enthalpies by 0.05 eV per atom and volumes by 1.5% on average. Its competing phases and elements may have used any of our builds. Put on one zero, their energies agreed within 0.13 meV per atom in nine of ten, but about one magnetic run in fifty ended in another state."}, "notes": ["A learned potential took the relaxation's first steps, and DFT finished it. No distortion of lower symmetry was looked for, except any that an order of spins or orbitals brings, so the crystal may be unstable against one.", "The values with spin–orbit coupling rest on a further run, with no atom moved. All the others leave it out.", "The hull is built from a list of measured and predicted phases of these elements, in the same method. Most of those were relaxed by a learned potential and then loosely by DFT, which in a few left the potential's cell as it was.", "In our tests the cohesive energies of 22 transition metals missed by 0.4 eV per atom on average, and a compound carries its elements' errors in proportion.", "The states at the Fermi level are averaged over about 0.1 eV.", "A label such as C1 counts that element's sites, in the structure's order.", "Our list of phases has no other structure of this formula, so none was compared.", "r²SCAN puts grey tin, the reference for Sn, about 0.1 eV per atom too far below white tin, the metal (against the real difference in Mehl et al., arXiv:2010.07168). So a metal's formation energy can be about 0.1 eV too high for each Sn atom, as our fit to measured intermetallics also finds, with a wide scatter. That changes its energy above the hull only where elemental Sn is a competing phase."], "structure": {"cell": {"a": 3.302, "c": 14.062}, "sites": [["Hf", "2d", "1/3", "2/3", 0.0879], ["Nb", "2d", "1/3", "2/3", 0.4202], ["Sn", "2d", "1/3", "2/3", 0.7425], ["C", "1a", 0, 0, 0], ["C", "1b", 0, 0, 0.5]], "relaxed_in": "r²SCAN", "before_relaxation": {"source": "a calculated one from the Open Quantum Materials Database", "space_group": "P-3m1", "cell": {"a": 3.309, "c": 14.167}, "sites": [["Hf", "2d", "1/3", "2/3", 0.0872], ["Nb", "2d", "1/3", "2/3", 0.4196], ["Sn", "2d", "1/3", "2/3", 0.7425], ["C", "1a", 0, 0, 0], ["C", "1b", 0, 0, 0.5]]}}, "values": {"formation_energy_eV_per_atom": -0.662, "energy_above_hull_meV_per_atom": 3, "cohesive_energy_eV_per_atom": 6.58, "band_gap_eV": 0.0, "states_at_fermi_level_per_eV_per_atom": 0.31, "unenhanced_sommerfeld_coefficient_mJ_per_K2_per_mol_of_atoms": 0.74, "density_g_per_cm3": 10.06, "volume_Å3_per_atom": 16.59, "magnetic_order": "none", "formation_energy_with_spin_orbit_eV_per_atom": -0.663, "band_gap_with_spin_orbit_eV": 0.0, "states_at_fermi_level_with_spin_orbit_per_eV_per_atom": 0.31, "dimensions_of_bonding": 3, "is_polar": false, "nearest_neighbours_Å": {"Nb–C": 2.21, "Hf–C": 2.27, "Nb–Sn": 2.98}, "neighbours": {"Hf": "3 C at 2.27 Å, 3 Sn at 3.05 Å and 9 Hf (3 at 3.12 and 6 at 3.30 Å)", "Nb": "3 C at 2.21 Å, 9 Nb (3 at 2.94 and 6 at 3.30 Å) and 3 Sn at 2.98 Å", "Sn": "3 Nb at 2.98 Å, 3 Hf at 3.05 Å and 6 Sn at 3.30 Å [anticuboctahedron]", "C1": "6 Hf at 2.27 Å [CHf₆ octahedron, angles 87 to 93°]", "C2": "6 Nb at 2.21 Å [CNb₆ octahedron, angles 83 to 97°]"}, "lowest_mixture_of_other_formulas": [{"formula": "Hf3SnC2", "space_group": "P6_3/mmc", "share_of_atoms": 0.477, "formation_energy_eV_per_atom": -0.948, "structure_is_by_analogy": true}, {"formula": "Nb2SnC", "space_group": "P6_3/mmc", "share_of_atoms": 0.364, "formation_energy_eV_per_atom": -0.486, "structure_is_from": "the Materials Project"}, {"formula": "HfNb6Sn6", "space_group": "P6/mmm", "share_of_atoms": 0.148, "formation_energy_eV_per_atom": -0.242, "structure_is_by_analogy": true}, {"formula": "Sn", "share_of_atoms": 0.011}], "energy_above_that_mixture_meV_per_atom": 3}, "notes_on_the_results": {"notes": ["Through its 3 C, Hf shares edges with 3 Hf, and corners with 9 Hf (Hf–C–Hf 93 to 180°). Through its 3 C, Nb shares edges with 3 Nb, and corners with 9 Nb (Nb–C–Nb 97 to 180°). That count leaves out Sn.", "The formation energy is relative to hcp Hf, bcc Nb, grey Sn and graphite.", "No lower state came from starting with parallel spins."]}, "run_times": {"relaxation_and_ground_state": ["The learned potential PET-MAD, first guess at the structure, which DFT may not use (8 atoms): 11 s on 4 vCPUs (AMD EPYC).", "r²SCAN single point, 5 runs (8 atoms): from 9 s (324 k-points, light settings) to 19 s (900 k-points) on 4 vCPUs (AMD EPYC), summing to 64 s.", "r²SCAN relaxation (8 atoms, 288 k-points, 4 steps): 19 s on 4 vCPUs (AMD EPYC).", "r²SCAN single point with band energies (8 atoms, 432 k-points, bands at 221 k-points): 8 s on 16 vCPUs (AMD EPYC).", "r²SCAN single point with density of states (8 atoms, 162 k-points, 1,296-point k-mesh for the density of states): 17 s on 4 vCPUs (AMD EPYC).", "r²SCAN+SOC single point with density of states (8 atoms, 162 k-points, 1,296-point k-mesh for the density of states): 16 s on 16 vCPUs (AMD EPYC).", "Together these used 14 vCPU-minutes."]}}